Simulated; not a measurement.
{"formula": "Ba2Au5Sb3", "space_group": "Ibam", "property": "Mössbauer parameters", "of": {"nucleus": "197Au"}, "method": {"name": "r²SCAN+rVV10", "program": "dft", "known_error": "Those of linear gold(I) were 11 to 38% too small, and those of square-planar gold(III) up to 1.9 mm/s off, most of all where the measured one is near zero."}, "notes": ["Spin–orbit coupling is left out, which can move the gradients at and beside Au and Sb. In our tests it moved some heavy elements' by next to nothing, and Bi's in Bi₂Se₃ by over half.", "Where the asymmetry is near 1, the signs and Vzz's axis say little.", "The line was fitted to shifts from −1.47 to +2.45 mm/s, so one outside that range may be further off."], "caution": "Some of these results are doubtful; see the notes after them.", "values": {"sites": {"Au1": {"isomer_shift_mm_per_s": null, "quadrupole_splitting_mm_per_s": -0.5, "Vzz_1e21_V_per_m2": -4.67, "asymmetry": 0.11, "Vzz_axis": "along a"}, "Au2": {"isomer_shift_mm_per_s": null, "quadrupole_splitting_mm_per_s": -0.68, "Vzz_1e21_V_per_m2": -5.72, "asymmetry": 0.9, "Vzz_axis": "at 38° to its shortest bond (to Sb)"}, "Au3": {"isomer_shift_mm_per_s": null, "quadrupole_splitting_mm_per_s": -1.07, "Vzz_1e21_V_per_m2": -9.74, "asymmetry": 0.45, "Vzz_axis": "towards a neighbouring Sb"}}}, "structure": {"cell": {"a": 11.024, "b": 13.402, "c": 6.919}, "sites": [["Ba", "8j", 0.2399, 0.1276, 0], ["Au", "4a", 0, 0, 0.25], ["Au", "8g", 0, 0.2587, 0.25], ["Au", "8j", 0.1364, 0.3824, 0], ["Sb", "4b", 0.5, 0, 0.25], ["Sb", "8j", 0.1219, 0.8687, 0]], "relaxed_in": "r²SCAN+rVV10", "starting_structure": "a calculated one from the Alexandria database"}, "ground_state": {"method": "r²SCAN+rVV10", "program": "dft", "energy_above_hull_meV_per_atom": 30, "magnetic_order": "none"}, "notes_on_the_results": {"notes": ["The parameters are for atoms at rest. Velocities are for the γ ray of 77.3 keV. The splitting has the sign of eQVzz, for the ground level's tabulated quadrupole moment Q of +547 mb (Stone, IAEA, INDC(NDS)-0833, 2021). A site's number counts its element's sites in the structure's order.", "At Au1 the isomer shift comes out as +2.07 mm/s.", "At Au1, a coarser mesh of k-points changes the quadrupole splitting by 0.03 mm/s.", "At Au2 the isomer shift comes out as +1.94 mm/s.", "At Au3 the isomer shift comes out as +2.72 mm/s.", "By Löwdin's projections in the DFT code, Au1's d orbitals hold 9.70 electrons, and dxy + dx²−y² − (dxz + dyz)/2 − dz² is 0.00, with z along the axis of Vzz; Au2's d orbitals hold 9.73 electrons, and dxy + dx²−y² − (dxz + dyz)/2 − dz² is +0.01, with z along the axis of Vzz; Au3's d orbitals hold 9.67 electrons, and dxy + dx²−y² − (dxz + dyz)/2 − dz² is +0.04, with z along the axis of Vzz. These counts move charge from anions to cations, so they compare only between sites with like neighbours, and to about 0.03 electron. A positive imbalance makes Vzz more positive, but uneven p orbitals, which aren't counted, often outweigh it.", "The isomer shift is against a source in Pt, from the density at the nucleus by a straight line that is fitted to the measured shifts of 12 sites. It misses those by nearly a fifth of their range, so the shift isn't given as a value."]}, "run_times": {"this_property": ["r²SCAN+rVV10 single point with electric field gradients (20 atoms, 360 k-points): 47 s on 16 vCPUs (Intel Xeon).", "r²SCAN+rVV10 single point with electric field gradients on a coarser k-mesh as a check (20 atoms, 192 k-points): 74 s on 4 vCPUs (Intel Xeon).", "r²SCAN+rVV10 single point (20 atoms, 192 k-points): 42 s on 16 vCPUs (AMD EPYC).", "Together these used 29 vCPU-minutes."]}}